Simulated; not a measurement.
{"formula": "Ba2BiSbO6", "space_group": "Fm-3m", "property": "Seebeck coefficient against doping and temperature", "of": {"carriers": "electrons"}, "method": {"name": "Boltzmann equation at a constant relaxation time, on HSE06's bands with spin–orbit coupling, as our own script fitted them to its levels and r²SCAN's", "program": "The DFT code and BoltzTraP2 26.3.1", "known_error": "In our only tests with gaps over 1 eV in r²SCAN, on three oxides and TiCoSb, whose gaps reach 2.2 eV, it fell short of all 14 measured coefficients, typically by a third."}, "notes": ["BoltzTraP2 interpolated the bands from 146 k-points that symmetry leaves distinct, and misses further points near the edges by about 1 meV.", "Each mass is that of one parabolic band with as many electrons and the same conductivity or Seebeck coefficient.", "While one sign of carrier conducts, the coefficient depends on how the relaxation time changes with energy, and not on its length. The second set of values has scattering in proportion to the density of states, which in doped crystals missed measurements by more, nearly always falling short, and sometimes had the wrong sign.", "The highest power factor is sought among the dopings of 10¹⁷ to 10²¹ per cm³ that give the coefficient the carriers' own sign, and leave the Fermi level within 0.5 eV of the gap.", "Doping only moves the Fermi level in the static crystal's bands, which is crude at 10²¹ per cm³. Phonon drag and polarons are left out, and whether the crystal can be so doped or so heated isn't calculated.", "The remaining notes are on the crystal's structure and ground state.", "A measured crystal that otherwise matches it is reported with a distortion to a lower symmetry, which the calculated one lacks.", "A real form can lie above another if it is made at high pressure or temperature. DFT can also misrank two forms, as r²SCAN puts rutile above anatase, and hcp Co above bcc.", "With spin–orbit coupling a gap in r²SCAN is usually too narrow, so it needn't be nearer the real one than the gap without."], "caution": "The crystal's structure or ground state is in some doubt; see the notes after the results.", "values": {"net_doping_per_cm3": [1e+18, 1e+19, 1e+20, 1e+21], "seebeck_coefficient_microvolt_per_K": {"300 K": [-481, -286, -117, -35], "600 K": [-580, -382, -197, -68], "900 K": [-640, -442, -251, -96]}, "seebeck_coefficient_with_scattering_by_density_of_states_microvolt_per_K": {"300 K": [-428, -235, -75, -6], "600 K": [-517, -320, -137, -19], "900 K": [-570, -373, -182, -39]}, "conductivity_over_relaxation_time_1e18_per_ohm_m_s": {"300 K": [0.078, 0.78, 7.5, 60], "600 K": [0.073, 0.73, 7.1, 57], "900 K": [0.068, 0.68, 6.6, 54]}, "fermi_level_above_the_conduction_band_bottom_eV": {"300 K": [-0.08, -0.02, 0.08, 0.32], "600 K": [-0.22, -0.1, 0.05, 0.3], "900 K": [-0.38, -0.2, 0.0, 0.28]}, "conductivity_mass_in_electron_masses": {"300 K": [0.36, 0.36, 0.37, 0.47], "600 K": [0.38, 0.38, 0.39, 0.49], "900 K": [0.42, 0.42, 0.43, 0.52]}, "seebeck_mass_in_electron_masses": {"300 K": [0.91, 0.91, 0.94, 1.2], "600 K": [0.97, 0.98, 1.0, 1.2], "900 K": [1.0, 1.0, 1.1, 1.1]}, "highest_power_factor_over_relaxation_time_1e10_W_per_m_K2_s": {"300 K": 10, "600 K": 32, "900 K": 56}, "doping_at_that_power_factor_per_cm3": {"300 K": 9e+19, "600 K": 3e+20, "900 K": 5e+20}, "seebeck_coefficient_at_that_power_factor_microvolt_per_K": {"300 K": -124, "600 K": -122, "900 K": -141}, "gap_of_these_bands_eV": 2.44}, "structure": {"cell": {"a": 8.578}, "sites": [["Ba", "8c", 0.25, 0.25, 0.25], ["Bi", "4a", 0, 0, 0], ["Sb", "4b", 0.5, 0.5, 0.5], ["O", "24e", 0.2678, 0, 0]], "relaxed_in": "r²SCAN", "starting_structure": "a calculated one from the Materials Project"}, "ground_state": {"method": "r²SCAN", "program": "dft", "energy_above_hull_meV_per_atom": 7, "magnetic_order": "none"}, "notes_on_the_results": {"notes": ["The bands are r²SCAN's, corrected by a fit to HSE06's own levels at 47 k-points. Near the edges the fit misses a point that is left out of it by about 2 meV, on average.", "The bands have a gap of 2.44 eV, against a gap of 1.94 eV in r²SCAN with spin–orbit coupling.", "Within 0.3 eV of their bottom, the conduction bands have minima at L (4 valleys) and at Γ (one valley, 0.13 eV higher). Valleys with a barrier of under 15 meV between them count as one.", "The remaining notes are on the crystal's structure and ground state.", "The crystal lies 7 meV per atom above another structure of this formula, a measured one (COD 2100574) in space group R-3.", "Without spin–orbit coupling, a wide gap in r²SCAN of an oxide of Bi is typically within about 10% of the measured edge of absorption."]}, "run_times": {"this_property": ["r²SCAN+SOC single point with band energies, 3 runs (10 atoms, 4×4×4 k-mesh): from 13 s (bands at 4 k-points) to 20 s (bands at 16 k-points) on 4 vCPUs (Intel Xeon), summing to 47 s.", "r²SCAN+SOC single point with band energies, 2 runs (10 atoms, 4×4×4 k-mesh): 18 s (bands at 79 k-points) and 22 s (bands at 87 k-points) on 16 vCPUs (Intel Xeon).", "Gaussian-process model of a hybrid's correction to the bands, 3 runs: 1 to 2 s each on 4 vCPUs (AMD EPYC), summing to 4 s.", "HSE06+SOC single point with band energies, 2 runs (10 atoms, 3×3×3 k-mesh, light settings): 31 s (bands at 19 k-points) and 2.4 min (bands at 24 k-points) on 16 vCPUs.", "BoltzTraP2, band interpolation and Boltzmann transport (10 atoms, 2 bands, 146 irreducible k-points): 4 s on 4 vCPUs (AMD EPYC).", "BoltzTraP2, band interpolation and search for valleys (10 atoms, 2 bands, 146 irreducible k-points): 3 s on 4 vCPUs (AMD EPYC).", "Together these used 61 vCPU-minutes."]}}